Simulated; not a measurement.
{"formula": "Ba4Cr2US9", "space_group": "P321", "property": "orbital make-up of the electronic states", "method": {"name": "r²SCAN+rVV10, with Löwdin's projections of the states", "program": "our DFT code", "known_error": "In our tests on 61 crystals, our DFT code and VASP agreed within 0.05 eV on a centre and 1 point on a share nine times in ten, but another choice of orbitals often changes a share by 10 to 60% of itself, and typically moves a centre by 0.1 eV, or by 0.3 for an early metal's d and 0.7 for a metal's p."}, "notes": ["Our DFT code projects the states on free atoms' orbitals, made orthogonal by Löwdin's method, and our own script averages over energy, so counts and shares are approximate.", "A shell's centre is the mean energy of the middle 80% of its filled states, over all its element's atoms, and its marks are the means around their 10% and 90% points. Its count includes its share of the bonds, so a formally empty shell has one too.", "Energies are from the valence-band top, and states are counted down to −12 eV, or −17 for Ba 5p, Cr 3d, U 6d and S 3p. A shell may have gaps between its marks, so its centre is a mean and needn't be a level. Weight in a distant band can pull a mark far out, and the centre too.", "In reality the 5f states of U are much changed by spin–orbit coupling and by correlation, which are left out, so their figures are only a rough guide.", "The shares of the highest filled and the lowest empty state are means over any states that are degenerate with them. Those within 0.3 eV can differ, since a flatter band nearby can outweigh that state.", "The rest of the states lies in shells that aren't named, such as most elements' outer s, or in no orbital, as between the atoms. Most metals' empty p shells aren't projected on, so their neighbours' counts and shares take in part of that weight.", "The empty d shell of Ba is projected on for the shares, and not for the counts.", "The d shells of Ba and U are wide enough to take in part of the neighbours' states, so their weight in the filled states can be too high.", "These states are calculated without spin–orbit coupling, which would split Ba 5p.", "The remaining notes are on the crystal's structure and ground state.", "A partly filled 5f shell has several states in r²SCAN, and a calculation can end in one that is up to 0.1 eV per atom above the lowest, with another gap and another ranking of the magnetic orders.", "The ground state's moments on uranium are the spins alone, without the orbital moments that spin–orbit coupling brings. The real moments on uranium, and their order, may be quite different, or they may vanish.", "r²SCAN puts the filled 5f levels of uranium too high and the empty ones too low, so the real gap may be much wider than r²SCAN's.", "r²SCAN+rVV10 can choose the wrong magnetic order, or give one to a crystal that really has none."], "caution": "The crystal's structure or ground state is in some doubt; see the notes after the results.", "values": {"filled_shells": {"Ba 5p": {"electrons_per_atom": 6.0, "centre_eV": -12.89, "lower_mark_eV": -13.8, "upper_mark_eV": -11.8}, "Cr 3d": {"electrons_per_atom": 4.7, "centre_eV": -2.62, "lower_mark_eV": -5.5, "upper_mark_eV": -1.1}, "U 6d": {"electrons_per_atom": 2.5, "centre_eV": null, "lower_mark_eV": null, "upper_mark_eV": -1.9}, "U 5f": {"electrons_per_atom": 2.9, "centre_eV": -0.88, "lower_mark_eV": -2.8, "upper_mark_eV": 0.0}, "S 3p": {"electrons_per_atom": 5.0, "centre_eV": -2.81, "lower_mark_eV": -4.4, "upper_mark_eV": -1.3}}, "shares_within_0.3_eV_of_the_valence_band_top_percent": {"U 5f": 72, "S 3p": 19, "Cr 3d": 5, "Ba 5d": 2, "the rest": 2}, "shares_within_0.3_eV_of_the_conduction_band_bottom_percent": {"U 5f": 79, "S 3p": 10, "Cr 3d": 4, "Ba 5d": 3, "U 6d": 2, "the rest": 2}, "shares_of_the_highest_filled_state_percent": {"U 5f": 66, "S 3p": 26, "Cr 3d": 5, "Ba 5d": 2, "the rest": 2}, "shares_of_the_lowest_empty_state_percent": {"U 5f": 77, "Cr 3d": 10, "S 3p": 6, "Ba 5d": 3, "U 6d": 1, "the rest": 2}}, "structure": {"cell": {"a": 11.933, "c": 9.596}, "sites": [["Ba", "3e", 0.3737, 0, 0], ["Ba", "3f", 0.3196, 0, 0.5], ["Ba", "6g", 0.0431, 0.7042, 0.2508], ["Cr", "2c", 0, 0, 0.3468], ["Cr", "2d", "1/3", "2/3", 0.1034], ["Cr", "2d", "1/3", "2/3", 0.4146], ["U", "1a", 0, 0, 0], ["U", "2d", "1/3", "2/3", 0.7542], ["S", "3f", 0.8441, 0, 0.5], ["S", "6g", 0.0166, 0.1738, 0.8062], ["S", "6g", 0.1638, 0.5177, 0.2599], ["S", "6g", 0.1773, 0.6804, 0.5637], ["S", "6g", 0.1791, 0.6877, 0.9514]], "relaxed_in": "r²SCAN+rVV10", "starting_structure": "a calculated one from the Materials Project"}, "ground_state": {"method": "r²SCAN+rVV10", "program": "our DFT code", "energy_above_hull_meV_per_atom": 0, "magnetic_order": "antiferromagnetic"}, "notes_on_the_results": {"notes": ["Part of U 6d lies far down, among the s bands, which pull its lower mark down to −12.7 eV, and can pull its centre too, which comes out at −4.95 eV, so neither is given as a value.", "The highest energy at which Ba 5p holds most of the states is −12.57 eV, with no empty range between that and the next filled states.", "The remaining notes are on the crystal's structure and ground state.", "In its magnetic order, a distortion shifts atoms by up to 0.03 Å, which is averaged out in the structure that is given.", "The ground state's band edges weren't searched for again with spin–orbit coupling, so its gap with that may be too wide."]}, "run_times": {"this_property": ["Our DFT code, r²SCAN+rVV10 single point with density of states, with its SCF unconverged, 2 runs (96 atoms, 3×3×3 k-mesh, 6×6×6 k-mesh for the density of states, spin-polarised): 4.6 h each on 16 vCPUs (AMD EPYC).", "Our DFT code, r²SCAN+rVV10 single point with density of states, 2 runs (96 atoms, 3×3×3 k-mesh, 6×6×6 k-mesh for the density of states, spin-polarised): 3.6 to 4.9 h each on 32 vCPUs (Intel Xeon).", "Together these used 419 vCPU-hours.", "Of these, the runs added for the analysis of the shells (methods run: r²SCAN+rVV10) used 189 vCPU-hours.", "Of these, the runs added for the analysis of the band edges (methods run: r²SCAN+rVV10) used 231 vCPU-hours.", "A calculation may also rest on runs that weren't added for it."]}}